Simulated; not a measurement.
{"formula": "Na6MgBr8", "space_group": "Fm-3m", "property": "Bader charges", "method": {"name": "r²SCAN+rVV10, with Bader's analysis of the density", "program": "our DFT code", "known_error": "In our tests on over 100 crystals, our DFT code's and VASP's mean charges of an element differed by 0.01 e in the median, and by about 0.3 e at most, in perchlorates, where our DFT code's match a calculation with all the electrons."}, "notes": ["A Bader charge is not an oxidation state: in a salt it's usually smaller, and in an alloy it also counts how the atoms share the space.", "Our own script averages the atoms' charges, and gives any maximum of the density on a bond between two like atoms of a non-metal or metalloid to those atoms.", "The remaining notes are on the crystal's structure and ground state.", "The gap of a halide in r²SCAN+rVV10 is typically 25 to 35% too narrow, by our tests."], "values": {"mean_charges_e": {"Na": 0.87, "Mg": 1.72, "Br": -0.87}, "mean_basin_volumes_Å3": {"Na": 9.4, "Mg": 6.1, "Br": 41.6}}, "structure": {"cell": {"a": 11.712}, "sites": [["Na", "24d", 0, 0.25, 0.25], ["Mg", "4a", 0, 0, 0], ["Br", "8c", 0.25, 0.25, 0.25], ["Br", "24e", 0.2311, 0, 0]], "relaxed_in": "r²SCAN+rVV10", "starting_structure": "a calculated one, made by putting other elements into a structure from the Materials Project or the Crystallography Open Database and relaxing it with the learned potential PET-OMat"}, "ground_state": {"method": "r²SCAN+rVV10", "program": "our DFT code", "energy_above_hull_meV_per_atom": 4, "magnetic_order": "none"}, "run_times": {"this_property": ["Our DFT code, r²SCAN+rVV10 single point with Bader charges (15 atoms, 5×5×5 k-mesh): 25 s on 4 vCPUs (Intel Xeon)."]}}